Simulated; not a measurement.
{"formula": "SrY2CrN4", "space_group": "Cmcm", "property": "magnetic moments under pressure", "method": {"name": "r²SCAN, from cells of slightly less and more volume with the shape and atoms relaxed, at 0 K", "program": "dft", "known_error": "In our tests of r²SCAN on three strongly magnetic metals, the net moment's fall with pressure was within 12% of the measured one in two of them, but three times too small in YFe₂, and in 29 crystals whose d ln m/d ln V was 1 or more, another meta-GGA found no magnetic order in half, and typically differed by a factor of two in the rest."}, "notes": ["The remaining notes are on the crystal's structure and ground state.", "r²SCAN can give a metal moments that are too large, or that the real one lacks, and can choose the wrong order."], "caution": "The crystal's structure or ground state is in some doubt; see the notes after the results.", "values": {"log_moment_slope_with_log_volume": 0.56, "hydrostatic_bulk_modulus_GPa": 136}, "structure": {"cell": {"a": 3.423, "b": 11.831, "c": 11.672}, "sites": [["Sr", "4c", 0, 0.0956, 0.25], ["Y", "8f", 0, 0.3698, 0.0407], ["Cr", "4c", 0, 0.8271, 0.25], ["N", "4a", 0, 0, 0], ["N", "4c", 0, 0.4061, 0.25], ["N", "8f", 0, 0.2592, 0.6235]], "relaxed_in": "r²SCAN", "starting_structure": "a calculated one from the Alexandria database"}, "ground_state": {"method": "r²SCAN", "program": "dft", "energy_above_hull_meV_per_atom": 102, "magnetic_order": "antiferromagnetic", "kind_of_order_is_decided_in_this_method": false}, "notes_on_the_results": {"notes": ["With 2% less and more volume (steps of 0.02 in ln V), and the shape and atoms relaxed, in the same magnetic order, the pressure changes by +2.83 and −2.60 GPa, which is a bulk modulus of 136 GPa. Each 1% of volume changes a by 0.33%, b by 0.36% and c by 0.31%.", "The integral of the spin density's size, which is 0.28 μB per atom, changes by −1.09% when squeezed and by +1.16% when stretched, so d ln m/d ln V is 0.56.", "The remaining notes are on the crystal's structure and ground state.", "The magnetic order is undecided, since the lowest states are too close to rank with confidence.", "The ground state's bands, in r²SCAN, touch or overlap only slightly, and that functional can close a real gap."]}, "run_times": {"this_property": ["r²SCAN relaxation in a fixed cell, 6 runs (32 atoms, 180 k-points, spin-polarised): from 57 s (3 steps) to 5.8 min (5 steps) on 16 vCPUs, summing to 21 min."]}}